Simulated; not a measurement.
{"formula": "C19H14O3", "space_group": "P-1", "property": "effective masses", "method": {"name": "r²SCAN+rVV10 without spin–orbit coupling or phonons, as the bare bands' conductivity masses, averaged over each edge's carriers at 300 K", "program": "The DFT code and BoltzTraP2 26.3.1"}, "notes": ["A carrier's mass is the harmonic mean over directions.", "The distance to the next band is the least at one k-point, among the states within 0.1 eV of the edge.", "A density-of-states mass gives the effective density of states at 300 K, and can lie under the conductivity mass where a band isn't parabolic.", "Coordinates of k are in the reciprocal axes of the conventional cell.", "The remaining notes are on the crystal's structure and ground state.", "In a crystal of molecules, the gap in r²SCAN+rVV10 was typically 35 to 45% narrower than by G₀W₀ in our tests."], "values": {"electron_mass_mₑ": 4.7, "electron_masses_by_direction_mₑ": {"at 16° from [1−10]": 2.7, "at 18° from [110]": 5.3, "at 11° from the normal to the ab plane": 12}, "electron_density_of_states_mass_mₑ": 4.1, "effective_density_of_conduction_states_at_300_K_per_cm3": 2.1e+20, "conduction_bottom_at": "zone-boundary point k = (0, 0, 0.5)", "distance_to_the_next_conduction_band_eV": 0.12, "hole_mass_mₑ": 4.6, "hole_masses_by_direction_mₑ": {"at 19° from a": 2.4, "at 7° from b": 4.7, "normal to the ab plane": 39}, "hole_density_of_states_mass_mₑ": 4.3, "effective_density_of_valence_states_at_300_K_per_cm3": 2.2e+20, "valence_top_at": "zone-boundary point k = (0.5, 0.5, 0)", "distance_to_the_next_valence_band_eV": 0.18}, "structure": {"cell": {"a": 8.217, "b": 8.481, "c": 10.768, "alpha": 87.28, "beta": 69.37, "gamma": 77.83}, "sites": [["C", "2i", 0.011, 0.2471, 0.4913], ["C", "2i", 0.0105, 0.1074, 0.6968], ["C", "2i", 0.0935, 0.127, 0.5573], ["C", "2i", 0.0965, 0.9848, 0.7593], ["C", "2i", 0.1509, 0.6554, 0.4413], ["C", "2i", 0.1578, 0.7903, 0.2357], ["C", "2i", 0.1902, 0.2693, 0.0802], ["C", "2i", 0.2363, 0.678, 0.3051], ["C", "2i", 0.2412, 0.5263, 0.5062], ["C", "2i", 0.2456, 0.4157, 0.7099], ["C", "2i", 0.2451, 0.7866, 0.0884], ["C", "2i", 0.2548, 0.8854, 0.687], ["C", "2i", 0.2576, 0.0246, 0.4868], ["C", "2i", 0.2818, 0.3349, 0.1446], ["C", "2i", 0.2825, 0.1835, 0.9604], ["C", "2i", 0.3361, 0.9047, 0.5499], ["C", "2i", 0.4417, 0.7668, 0.0325], ["C", "2i", 0.4651, 0.3151, 0.0897], ["C", "2i", 0.4655, 0.1677, 0.9032], ["H", "2i", 0.0376, 0.9684, 0.8646], ["H", "2i", 0.076, 0.2596, 0.3859], ["H", "2i", 0.0468, 0.2849, 0.1231], ["H", "2i", 0.161, 0.4353, 0.8137], ["H", "2i", 0.2092, 0.4033, 0.2369], ["H", "2i", 0.2567, 0.2929, 0.6773], ["H", "2i", 0.211, 0.1307, 0.9115], ["H", "2i", 0.3175, 0.7909, 0.7366], ["H", "2i", 0.3189, 0.0437, 0.3816], ["H", "2i", 0.3642, 0.601, 0.2543], ["H", "2i", 0.3775, 0.4377, 0.6938], ["H", "2i", 0.4604, 0.824, 0.4963], ["H", "2i", 0.4623, 0.8984, 0.1905], ["H", "2i", 0.4617, 0.6347, 0.8612], ["O", "2i", 0.1582, 0.7925, 0.0157], ["O", "2i", 0.1596, 0.5306, 0.6382], ["O", "2i", 0.3741, 0.4274, 0.4468]], "relaxed_in": "r²SCAN+rVV10", "starting_structure": "a measured one from the Crystallography Open Database"}, "ground_state": {"method": "r²SCAN+rVV10", "program": "dft", "energy_above_hull_meV_per_atom": 196, "magnetic_order": "none"}, "notes_on_the_results": {"notes": ["The remaining notes are on the crystal's structure and ground state.", "Its volume ends 6% smaller than in the measured structure from which it began. The calculation leaves out thermal and zero-point expansion."], "on_the_method": {"known_error": "We have no test on crystals of molecules or on bands as narrow as its electrons' and holes', whose masses depend strongly on the functional, and whose real carriers often hop as small polarons."}}, "run_times": {"this_property": ["r²SCAN+rVV10 single point with band energies, 5 runs (72 atoms, 18 k-points): from 16 s (bands at 42 k-points) to 91 s (bands at 293 k-points) on 16 vCPUs, summing to 4.2 min.", "BoltzTraP2, band interpolation and Boltzmann transport (72 atoms, 4 bands, 392 irreducible k-points): 4 s on 4 vCPUs (AMD EPYC).", "Together these used 68 vCPU-minutes."]}}